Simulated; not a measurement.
{"formula": "Ga4Sb3As", "space_group": "P-43m", "property": "point defect", "of": {"defect": "Mg on Ga's site"}, "method": {"name": "HSE06 supercell at one k-point, with the atoms held where r²SCAN+rVV10 left them after a search in PBEsol, and corrected for its size", "program": "VASP 6.6.1, with our DFT code for the band gap and the permittivities, and pydefect 0.10.1 for the correction", "known_error": "Only two deep acceptors' levels were checked, which were 0.06 and 0.13 eV deeper than measured."}, "notes": ["Only the nearest neighbours are listed, so longer bonds may be left out.", "A shallow level's depth isn't the hybrid's own, since the model takes its mass and permittivity from the study in r²SCAN.", "The remaining notes are on the crystal's structure and ground state.", "With spin–orbit coupling a gap in r²SCAN+rVV10 is usually too narrow, so it needn't be nearer the real one than the gap without."], "caution": "Some of these results are doubtful; see the notes after them.", "values": {"host_band_gap_eV": 0.47, "stable_charges": [0, -1], "transition_levels": [{"charges": "0/-1", "above_valence_band_eV": 0.02, "below_conduction_band_eV": 0.45, "kind": "shallow acceptor"}]}, "structure": {"cell": {"a": 5.993}, "sites": [["Ga", "4e", 0.241, 0.241, 0.241], ["Sb", "3c", 0, 0.5, 0.5], ["As", "1a", 0, 0, 0]], "relaxed_in": "r²SCAN+rVV10", "starting_structure": "an ordered model of a disordered alloy, made by putting other elements into a structure from the Materials Project or the Crystallography Open Database and relaxing it with the learned potential PET-OMat"}, "ground_state": {"method": "r²SCAN+rVV10", "program": "our DFT code", "energy_above_hull_meV_per_atom": 24, "magnetic_order": "none"}, "notes_on_the_results": {"notes": ["Charges from +1 to −1 were calculated, in a supercell of 48 atoms whose images lie 10.4 Å apart. There, at one mean-value k-point, away from Γ, VASP relaxed eight defect structures with PBEsol, and then, with r²SCAN+rVV10, the best at each charge that the defect held. A relaxation stops, often at its first step in the second functional, once it is predicted to gain under 4 meV more in the first or 8 meV in the second, and that gain is counted. One that runs out of steps may have up to 50 meV left. The size correction (after Kumagai and Oba) uses a static permittivity of 14.5, from our DFT code's perturbation theory with r²SCAN. That functional gives this crystal a direct gap of only 0.37 eV, so the permittivity is a rough one, from a coarse k-mesh that avoids the points of high symmetry.", "VASP then ran HSE06 on two of the defect's structures and on the perfect cell, with the atoms held. Those are the states that were stable in r²SCAN or might become so, and the hybrid hasn't tested any other charge. The valence-band top is the perfect cell's highest level, moved by r²SCAN's step from its k-point to the true top, and the gap of 0.5 eV is HSE06's by our DFT code. Spin–orbit coupling is left out, and may narrow that gap by up to a few tenths of an eV.", "As the Fermi level rises through the gap, the defect's charge goes from 0 to −1. (0/−1) is shallow: no deeper state of its hole was found, and a hydrogen-like model with a calculated band mass of 0.32 free-electron masses binds it by roughly 0.021 eV. No positive state was found to be stable in the gap.", "Counting from the valence-band top, the study from r²SCAN+rVV10's energies, in the same gap, has (0/−1) shallow, about 0.021 eV from the valence-band top by a hydrogen-like model.", "At a charge of −1, it has 1 As at 2.56 Å and 3 Sb at 2.72 Å, where Ga had 1 As at 2.50 Å and 3 Sb at 2.63 Å.", "The remaining notes are on the crystal's structure and ground state.", "In r²SCAN+rVV10, a gap as narrow as this crystal's is often half the real one, or less."]}, "run_times": {"this_property": ["Our DFT code, r²SCAN single point, 2 runs (8 atoms): 6 s (54 k-points) and 9 s (256 k-points) on 4 vCPUs (AMD EPYC).", "Our DFT code, r²SCAN single point with band energies, 4 runs (8 atoms): from 7 s (108 k-points, bands at 3 k-points) to 15 s (108 k-points, bands at 51 k-points) on 4 vCPUs (AMD EPYC), summing to 39 s.", "Our DFT code, HSE06 single point with band energies, 2 runs (8 atoms, 5×5×5 k-mesh): 58 s (bands at 3 k-points) and 59 s (bands at 1 k-point) on 16 vCPUs (AMD EPYC).", "Our DFT code, r²SCAN DFPT permittivity and Born charges with their ground state (8 atoms, 54 k-points): 1.9 min on 4 vCPUs (AMD EPYC).", "Our DFT code, r²SCAN DFPT Γ-point phonons with their ground state (8 atoms, 54 k-points): 10 min on 4 vCPUs (AMD EPYC).", "pydefect, finite-size charge corrections, 8 runs: 2 s each on 4 vCPUs, summing to 16 s.", "Its runs, timed or not, include those on the perfect crystal, and the semilocal search for the defect's structures."]}}